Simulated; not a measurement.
{"formula": "CoS2", "space_group": "Pa-3", "property": "magnetic ground state among collinear orders", "method": {"name": "r²SCAN", "program": "dft", "known_error": "On metals of V to Ni other than oxides and halides in our tests, it told rightly whether a magnet has a net moment or is an antiferromagnet in 82 of 96, made strong magnets' net moments 14% too large on average, and gave moments to 13 of 22 that have no magnetic order."}, "notes": ["The moments are spins alone, and a site's is that within a sphere whose radius is about 0.4 of its atom's shortest bond.", "The polarisation is averaged over about 0.1 eV.", "Without a U, r²SCAN can turn an insulating sulfide or selenide with moments into a metal, as r²SCAN did GaV₄S₈ in our tests, though most such metals had no gap in HSE06 either.", "r²SCAN can give a metal moments that are too large, or that the real one lacks, and can choose the wrong order."], "caution": "Some of these results are doubtful; see the notes after them.", "values": {"magnetic_order": "ferromagnetic", "kind_of_order_is_decided_in_this_method": true, "net_moment_μB_per_formula_unit": 1.0, "magnetisation_T": 0.28, "site_moments_μB": {"Co": 1.05}, "spin_polarisation_at_fermi_level_percent": 100, "whole_band_gap_of_the_insulating_spin_eV": 1.88, "list_of_orders": [{"order": "parallel spins", "energy_meV_per_magnetic_atom": 0}, {"order": "spins opposed in 1/3 of the Co–Co pairs at 3.91 Å and 1/3 at 5.53 Å", "energy_meV_per_magnetic_atom": 56}, {"order": "spins opposed in 1/4 of the Co–Co pairs at 3.91 Å and half at 5.53 Å", "energy_meV_per_magnetic_atom": 57}, {"order": "spins opposed in 2/3 of the Co–Co pairs at 3.91 Å and none at 5.53 Å", "energy_meV_per_magnetic_atom": 85}]}, "measured": ["The measured magnetic order is ferromagnetic, from the magnetisation, on a single crystal, at low temperature (Teruya et al., International Conference on Strongly Correlated Electron Systems, 2017).", "The measured net moment is 0.93 μB per formula unit, from the magnetisation, on a single crystal (Teruya et al., International Conference on Strongly Correlated Electron Systems, 2017).", "A real order can be non-collinear, or repeat over a longer distance than any of the few arrangements that are calculated.", "A measured moment includes the orbital part, which a calculation without spin–orbit coupling leaves out.", "Measured: ordered moment 0.85 μB (for Co, neutron diffraction).", "Measured: ordered moment 0.9 μB (pyrite, for Co, 2 K).", "Measured: saturation moment per atom 0.3 μB (cubic pyrite).", "Measured: saturation moment per atom 0.28 μB (ground state).", "Measured: saturation moment per atom 0.3 μB (pyrite).", "Measured: saturation moment per atom 0.293 μB (pyrite).", "Measured: saturation moment per atom 0.27 μB (pyrite, given as unpaired electrons per Co, saturation magnetization)."], "structure": {"cell": {"a": 5.527}, "sites": [["Co", "4a", 0, 0, 0], ["S", "8c", 0.3904, 0.3904, 0.3904]], "relaxed_in": "r²SCAN", "starting_structure": "a measured one from the Crystallography Open Database"}, "ground_state": {"method": "r²SCAN", "program": "dft", "energy_above_hull_meV_per_atom": 0}, "notes_on_the_results": {"notes": ["By their coarse meshes of k-points, the list's energies can be several meV off.", "This is the lowest state found from 13 collinear starts. The list's distances and energies, per Co, are from rougher runs with fewer k-points, on the structure relaxed from parallel spins. With the two compared states relaxed and with the full k-points, the best other state of short period lies 68 meV per Co higher. An order that turns over less often, as with two layers up and two down, lies closer to parallel spins, at +48 meV per Co with the full k-points, but isn't counted as the best other state. The list leaves out further states, from +94 up.", "The Co ions lie on a symmetry axis and, by a rough count from the net moment, may have their d level partly filled, and no run started from a Jahn–Teller distortion that alternates from ion to ion. So r²SCAN could have missed a gap that needs such a distortion, or an order of the orbitals or charges.", "It is a half-metal, with its gap in the minority spin."]}}